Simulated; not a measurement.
{"formula": "Mn2NiSb6", "space_group": "P-31m", "property": "magnetocrystalline anisotropy and orbital moments", "method": {"name": "r²SCAN with spin–orbit coupling, in the projected form, by second variation, summed by tetrahedra", "program": "dft", "known_error": "On 20 ferromagnetic metals in our tests, given their measured structures and orders, it had the measured easy direction for 16 and the anisotropy constant within a factor of two for 10, but another order can reverse its sign. r²SCAN has no unique form for spins that can tilt. On 60 random magnets with small cells, in the DFT code but with smearing, older PAW data and coarser k-meshes, the spin–orbit part in its multicollinear form, which we trust less, differed from the projected form's by a median of 21%, and had the other sign for 6. In the projected form, second variation came within 10% of self-consistent runs for 56 of the 58 of those that had both."}, "notes": ["These values belong to the calculated collinear order, which may well not be the real one, and another order would have others.", "In the calculated order, spins are parallel out to 3.85 Å, and opposed in all of the Mn–Mn pairs at 5.44 Å and in half at 6.67 Å. The real crystal's pattern can be another.", "The anisotropy is for 0 K, and includes the dipolar energy. We haven't tested the orbital moments against measurements.", "The remaining notes are on the crystal's structure and ground state.", "r²SCAN can give a metal moments that are too large, or that the real one lacks, and can choose the wrong order."], "values": {"anisotropy_constant_MJ_per_m3": -0.39, "anisotropy_energy_meV_per_magnetic_atom": -0.25, "easy_plane_at_right_angles_to": "c", "direction_is_clear_of_the_k_point_error": true, "orbital_moments_μB": {"spins along c": {"Mn": 0.021}, "spins along [1 −1 0]": {"Mn": 0.025}}}, "structure": {"cell": {"a": 6.677, "c": 5.443}, "sites": [["Mn", "2c", "1/3", "2/3", 0], ["Ni", "1b", 0, 0, 0.5], ["Sb", "6k", 0.3516, 0, 0.2911]], "relaxed_in": "r²SCAN", "starting_structure": "a calculated one from the Alexandria database"}, "ground_state": {"method": "r²SCAN", "program": "dft", "energy_above_hull_meV_per_atom": 144, "magnetic_order": "antiferromagnetic"}, "notes_on_the_results": {"notes": ["Spin–orbit coupling is added to the collinear state by second variation. In r²SCAN the spin moments within atomic spheres are Mn ±3.44, Sb ±0.09 μB.", "The spins lie in the plane at right angles to c. Along c they cost 0.254 meV per magnetic atom more, so K = −0.387 MJ/m³, to within about 0.035 from the k-points and how they are summed.", "In meV per magnetic atom, the energy along [1 −1 0] less that along c is made of −0.206 from spin–orbit coupling in second variation with smearing, +0.005 from removing the smearing and −0.053 from the dipolar fields between the atoms (without a sample's shape). Half the change in each element's spin–orbit energy is Mn −0.018, Ni +0.080, Sb −0.253. That splits what two elements cause together equally between them, and would add up to the first part if second order were exact.", "Orbital moments are means over a site's atoms, projected on orthogonalised (Löwdin) atomic orbitals, in second variation, and positive where parallel to the atom's spin.", "The dipolar part is summed over the spin density of the run without spin–orbit coupling. It leaves out each atom's field on itself, taking an atom to be all the points that lie nearest to it. With touching spheres as the atoms, it would be −0.054 meV per magnetic atom, in place of −0.053.", "In its projected form, r²SCAN sees the spin density only along the direction that is being tested, so a tilt of the spins away from that direction has no exchange field.", "The finest k-mesh has 1,152 points. The directions' energies are summed on it by tetrahedra, which have no smearing but converge more slowly with the k-mesh. The density, the spin and orbital moments and the elements' shares have a Gaussian smearing of 0.1 eV. The PAW data and the cutoff, of 528 eV, are the defaults of the DFT code."]}, "run_times": {"this_property": ["r²SCAN single point (18 atoms, 144 k-points, spin-polarised): 1.7 min on 8 vCPUs (Intel Xeon).", "NumPy and SciPy, dipolar sum over the spin density: 25 s on 8 vCPUs (Intel Xeon).", "r²SCAN single point with force-theorem magnetic anisotropy, continued from the converged state (18 atoms, 144 k-points, 1,152-point k-mesh for the non-self-consistent bands, spin-polarised): 10 min on 8 vCPUs (Intel Xeon).", "Together these used 99 vCPU-minutes."]}}